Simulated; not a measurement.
{"title": "Cl* + H* → HCl(g), at neighbouring atoms of two dimers in one row (Si–Cl and Si–H) on Si(001)-2×1, with one P atom as the first atom's partner in its dimer", "sort": "recombinative desorption", "process": "epitaxy on Si from the vapour, or its doping, pretreatment or contamination", "equation": "Cl* + H* → HCl(g)", "surface": "Si(001)-2×1, with one P atom as the first atom's partner in its dimer: rows of dimers, eight to a cell. It is clean but for the reacting site. The site is neighbouring atoms of two dimers in one row (Si and Si), of which the first bears Cl and the second H. In the equation, * marks a group on the surface.", "series": [{"series": "recombinative desorption, as a guest atom changes (reaction: Cl* + H* → HCl(g); crystal: Si; face: (001)-2×1; cover of the other sites: none; at neighbouring atoms of two dimers in one row (Si–Cl and Si–H))", "what_changes": "a guest atom", "here": "with one P atom as the first atom's partner in its dimer"}, {"series": "recombinative desorption, as the reaction changes (crystal: Si; face: (001)-2×1; cover of the other sites: none; site: neighbouring atoms of two dimers in one row; a guest atom: with one P atom as the first atom's partner in its dimer)", "what_changes": "the reaction", "here": "Cl* + H* → HCl(g), at neighbouring atoms of two dimers in one row (Si–Cl and Si–H)"}, {"series": "recombinative desorption, as the crystal changes (reaction: Cl* + H* → HCl(g); face: (001)-2×1; cover of the other sites: none; site: neighbouring atoms of two dimers in one row; a guest atom: with one P atom as the first atom's partner in its dimer)", "what_changes": "the crystal", "here": "Si, at neighbouring atoms of two dimers in one row (Si–Cl and Si–H)"}, {"series": "recombinative desorption, as the cover of the other sites changes (reaction: Cl* + H* → HCl(g); crystal: Si; face: (001)-2×1; a guest atom: with one P atom as the first atom's partner in its dimer; at neighbouring atoms of two dimers in one row (Si–Cl and Si–H))", "what_changes": "the cover of the other sites", "here": "none"}], "method": {"slab": "The slab has 7 atomic layers, and was built at the bulk's r²SCAN+rVV10 lattice constants. Its lowest two layers are held, as is the underside's ending of H. The top's reconstruction and cover were chosen, and weren't tested against others. For this record DFT relaxed all but the 64 held atoms of the slab's 146 (Si₁₁₁PH₃₃Cl), in a periodic cell of 15.37 by 15.37 Å at 90° (2.36 nm²) that is 22.5 Å high.", "dft": "Plane-wave PAW DFT in our DFT code, with a cutoff of 510 eV (around which the plane waves fade out), the single k-point (0.25, 0.25), Gaussian smearing of 0.02 eV and a dipole correction. Each gas is one molecule in a box, at the same cutoff. Structures were converged on r²SCAN+rVV10's own forces, to 0.03 eV/Å unless a doubt says otherwise, by our optimiser, in which a learned potential only chooses the next point. Each energy is then a single point with a search for lower electronic states, magnetic ones included. The values in HSE06-D3(BJ), rev-vdW-DF2 and RPBE are such single points on r²SCAN+rVV10's structures, and not those methods' own minima or saddles. RPBE has no dispersion term, so can put a state that dispersion binds, as it does a large adsorbed molecule, far too high.", "search": "Paths were searched with the potential PET-MAD (PET-MAD-S 1.6, learned from r²SCAN without spin), with D3(BJ) added. From 1 choice of reacting atoms it relaxed 240 poses with the bonds half made, tried to climb from 1 of them to saddles, and drove the bonds from 30 other starts, and found 30 paths, repeats included. One of the lowest paths was then tried in DFT. A path, or another reaction altogether, may exist.", "zero_point_terms": "They are harmonic, from the vibrations of 9 atoms at and around the reacting bonds, with all the others held. Each is for r²SCAN+rVV10's own states, and needn't suit a method whose value is between others.", "warnings": "The optimiser's points go through the program's interface for dynamics, which can warn of a trajectory's energy whenever the search jumps to an unrelated structure. A real change of electronic state at a given structure shows against its single point, and is then listed as a doubt."}, "known_errors": ["This sort of step missed our check against measurements. Against 6 measured barriers to the desorption of H₂ from Si, Ge and diamond, and of HCl and HBr from Ge, with zero-point terms added and the lowest of our mechanisms for each, r²SCAN+rVV10 was off by 0.33 eV on average (15% of their mean size), and too high in 4. On the same structures the error was 0.34 eV (15%) in HSE06-D3(BJ), 0.43 eV (19%) in rev-vdW-DF2, 0.49 eV (21%) in RPBE. Of 8 differences over 0.3 eV between those cases, r²SCAN+rVV10 had the right sign in 8, and was off by 0.63 eV (39%) on average. Most of the references rest on desorption peaks with an assumed prefactor, and are uncertain by about 15%. The largest misses, on diamond, are each for one mechanism. ", "In 94 random steps of this kind, a second search with two to four times the tries found a path more than 0.1 eV lower, or one with no barrier, in 6, where barriers averaged 1.0 eV. Six slower ones hadn't ended, and neither search can find a mechanism that wasn't among its routes.", "On our structures, mostly of non-metals, VASP's single points repeated 133 of r²SCAN+rVV10's barriers to 0.008 eV on average (1% of their mean size), and 159 reaction energies to 0.012 eV (1%). A finer k-mesh moved such values by under 0.01 eV on average (under 1%), and by 0.17 eV at most.", "Energies are electronic ones, extrapolated to no smearing, with no zero-point, thermal or entropy terms and no spin–orbit coupling. They hold for this slab and coverage, and the slab's size wasn't varied for this case."], "reacting_bonds": {"where_the_product's_search_began": "the two groups join and leave", "bonds_to_form": ["Cl146–H145"], "bonds_to_break": ["Si15–H145"], "bonds_free_to_break_or_stay": ["Si11–Cl146"]}, "outcome": "No path for this step was found, so the barrier is unknown. One search ended thus: “The path has a hump, at which no saddle was found.” The product is the lowest that a separate search with the potential found, relaxed by DFT.", "values": [{"quantity": "barrier", "definition": "No path was found.", "eV": null}, {"quantity": "reaction energy", "definition": "The energy of the products apart less that of the surface before the step. It's negative where the step releases energy. The surface after is the lowest of 4 relaxed forms.", "eV": {"r²SCAN+rVV10": 3.01, "HSE06-D3(BJ)": 2.95, "rev-vdW-DF2": 2.74, "RPBE": 2.43}, "agreement": "The slab's 3 methods with dispersion agree on the sign, and span 0.27 eV, or 9% of r²SCAN+rVV10's value. RPBE, without dispersion, has the same sign as r²SCAN+rVV10.", "zero_point_term_to_add_eV": {"r²SCAN+rVV10": -0.08}}], "notes": ["HSE06-D3(BJ)'s values are less sure, since the program warned of the surface before the step and the surface after the step (dispersion reference change)."], "states": {"about": "All of these are r²SCAN+rVV10's, unless a key names another method. An atom's number is its place in the cell, and a bonded neighbour is any atom within about 1.3 times the sum of the covalent radii, which at a saddle can be a mere contact. Energies count from the surface before the step, with any arriving gas far away. Stiff vibrations are the harmonic ones above 1300 cm⁻¹, of the atoms around the reacting bonds alone. Bader's charges are left out where their basins were doubtful, and on a slab with covalent bonds between like atoms, where their signs can mislead. Löwdin's are on another scale, and are too positive by the electrons that their orbitals miss, as their mean shows. Atoms' moments are Hirshfeld's. A slab's gap and edges are those of the whole thin slab at its k-points, surface states and underside included, so they aren't the material's own. Those points omit Γ, so they can overstate even the slab's gap, and serve only to compare states. Where a molecule has no bound empty level, its LUMO is a state of its box. The dipole is the whole cell's, and is positive where its positive end is on top.", "in_order": [{"state": "the surface before the step", "is": "a minimum", "energy_eV": 0.0, "lengths_Å": {"Cl146–H145": 3.84, "Si15–H145": 1.49, "Si11–Cl146": 2.08}, "stiff_vibrations_per_cm": [2174], "bonded_neighbours_Å": {"Si11": "Cl146 2.08, P12 2.33, Si23 2.36, Si27 2.37", "Si15": "H145 1.49, Si27 2.35, Si31 2.36, Si16 2.40", "H145": "Si15 1.49", "Cl146": "Si11 2.08"}, "loewdin_charges_e": {"Si11": 0.47, "Si15": 0.17, "H145": -0.03, "Cl146": -0.23, "mean of all atoms": 0.04}, "moments_muB": {"cell": 1.0, "Si16": 0.59}, "gap_eV": {"r²SCAN+rVV10": 0.65, "HSE06-D3(BJ)": 1.03}, "band_edges_from_the_vacuum_eV": {"r²SCAN+rVV10": {"highest_filled": -5.42, "lowest_empty": -4.77}, "HSE06-D3(BJ)": {"highest_filled": -5.59, "lowest_empty": -4.56}}, "dipole_e_Å": -0.4}, {"state": "the surface after the step", "is": "a minimum", "bonded_neighbours_Å": {"Si11": "P12 2.30, Si23 2.36, Si27 2.36", "Si15": "Si16 2.31, Si27 2.32, Si31 2.33"}, "loewdin_charges_e": {"Si11": 0.16, "Si15": 0.22, "mean of all atoms": 0.04}, "moments_muB": {"cell": 1.0, "Si11": 0.55}, "gap_eV": {"r²SCAN+rVV10": 0.59, "HSE06-D3(BJ)": 0.95}, "band_edges_from_the_vacuum_eV": {"r²SCAN+rVV10": {"highest_filled": -5.33, "lowest_empty": -4.73}, "HSE06-D3(BJ)": {"highest_filled": -5.48, "lowest_empty": -4.53}}, "dipole_e_Å": -0.34}, {"state": "the leaving gas", "is": "a molecule of HCl", "lengths_Å": {"Cl146–H145": 1.28}, "stiff_vibrations_per_cm": [2975], "bonded_neighbours_Å": {"H145": "Cl146 1.28", "Cl146": "H145 1.28"}, "loewdin_charges_e": {"H145": 0.28, "Cl146": -0.19, "mean of all atoms": 0.05}, "homo_lumo_gap_eV": {"r²SCAN+rVV10": 7.77, "HSE06-D3(BJ)": 8.29}}]}, "structures": {"about": "Positions in Å of the reacting groups and the atoms that hold them, with the vacuum along +z. The slab is periodic in its plane, so two bonded atoms may be printed a cell apart. The minima and saddles are r²SCAN+rVV10's.", "the surface before the step": "Si11 8.59 7.69 14.90; P12 10.91 7.67 15.05; Si15 8.39 11.53 14.99; Si16 10.78 11.46 14.94; Si23 7.82 5.79 13.73; Si27 7.82 9.62 13.75; Si31 7.81 13.50 13.82; H145 7.87 11.49 16.39; Cl146 7.87 7.68 16.85", "the surface after the step": "Si11 8.65 7.69 14.87; P12 10.94 7.69 15.03; Si15 8.73 11.56 14.54; Si16 10.94 11.46 15.20; Si23 7.81 5.79 13.75; Si27 7.81 9.58 13.75; Si31 7.80 13.57 13.82"}, "run_times": ["relaxations with the learned potential PET-MAD and D3(BJ) (146 atoms): 73 s on 8 vCPUs (AMD EPYC).", "r²SCAN+rVV10 relaxation in our DFT code, with the learned potential PET-MAD choosing the steps, 7 runs (144 to 146 atoms): 165 to 783 s each on 16 vCPUs (AMD EPYC).", "r²SCAN+rVV10 single point in our DFT code, with a search for lower electronic states, 7 runs (144 to 146 atoms): 106 to 315 s each on 16 vCPUs (AMD EPYC, Intel Xeon).", "search for the step's paths with the learned potential PET-MAD and D3(BJ), 2 runs (146 atoms): 937 to 2,242 s each on 16 vCPUs (AMD EPYC).", "r²SCAN+rVV10 search for saddles and their ends in our DFT code, with the learned potential PET-MAD choosing the steps, 2 runs (146 atoms): 12,907 to 14,939 s each on 16 vCPUs (AMD EPYC).", "search for the lowest product with the learned potential PET-MAD and D3(BJ) (146 atoms): 233 s on 16 vCPUs (AMD EPYC).", "r²SCAN+rVV10 relaxation of a molecule in our DFT code, with the learned potential PET-MAD choosing the steps (2 atoms): 18 s on 8 vCPUs (AMD EPYC).", "r²SCAN+rVV10 single point of a molecule in our DFT code, with a search for lower electronic states (2 atoms): 17 s on 8 vCPUs (AMD EPYC).", "rev-vdW-DF2 single point of a molecule in our DFT code, with a search for lower electronic states (2 atoms): 12 s on 8 vCPUs (AMD EPYC).", "RPBE single point of a molecule in our DFT code, with a search for lower electronic states (2 atoms): 10 s on 8 vCPUs (AMD EPYC).", "HSE06-D3(BJ) single point of a molecule in our DFT code, with a search for lower electronic states (2 atoms): 14 s on 8 vCPUs (AMD EPYC).", "rev-vdW-DF2 single point in our DFT code, with a search for lower electronic states, 2 runs (144 to 146 atoms): 88 to 97 s each on 16 vCPUs (AMD EPYC).", "RPBE single point in our DFT code, with a search for lower electronic states, 2 runs (144 to 146 atoms): 72 to 82 s each on 16 vCPUs (AMD EPYC).", "HSE06-D3(BJ) single point in our DFT code, with a search for lower electronic states (146 atoms): 21 s on one H200.", "HSE06-D3(BJ) single point in our DFT code, with a search for lower electronic states (144 atoms): 21 s on one H100.", "r²SCAN+rVV10 force constants by finite differences in our DFT code, 2 runs (144 to 146 atoms): 1,145 to 1,378 s each on 16 vCPUs (AMD EPYC).", "r²SCAN+rVV10 force constants by finite differences in our DFT code (2 atoms): 22 s on 8 vCPUs (AMD EPYC)."]}